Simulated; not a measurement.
{"formula": "PtGeSe", "space_group": "Pca2_1", "property": "large polarons", "method": {"name": "r²SCAN, by Fröhlich's model and Feynman's solution of it, from the band masses, the Born charges and the vibrations at Γ", "program": "dft", "known_error": "In our tests on six simple semiconductors and halides, the electrons' coupling lay within 20% of the value that follows from measurements in five (listed by Devreese, arXiv:cond-mat/0004497) and was half of it in CuCl (whose measured phonon we took from memory), and holes, edges of d or f bands and compounds of Pb, Bi or Po weren't tested."}, "notes": ["Spin–orbit coupling is left out. Where an edge is made of the levels of Pt or Se, other than s levels, it can change that carrier's mass severalfold, and the other values change with the mass.", "Masses are in electron masses, at the polar phonons' energy from each band edge, and α is the Fröhlich coupling. The model leaves out short-range forces, which can trap a carrier whatever its α.", "Here k is in the reciprocal vectors of the cell that is given."], "caution": "Some of these results are doubtful; see the notes after them.", "values": {"electron_frohlich_coupling": 0.109, "electron_polaron_binding_meV": 2.8, "electron_polaron_mass_m_e": 0.18, "hole_frohlich_coupling": 0.153, "hole_polaron_binding_meV": 4.0, "hole_polaron_mass_m_e": 0.32, "mean_longitudinal_polar_phonon_meV": 26}, "structure": {"cell": {"a": 6.054, "b": 6.111, "c": 6.025}, "sites": [["Pt", "4a", -0.0095, 0.2605, 0], ["Ge", "4a", 0.1177, 0.6253, 0.1212], ["Se", "4a", 0.1166, 0.1368, 0.3886]], "relaxed_in": "r²SCAN", "starting_structure": "a measured one from the Crystallography Open Database"}, "ground_state": {"method": "r²SCAN", "program": "dft", "energy_above_hull_meV_per_atom": 0, "magnetic_order": "none"}, "notes_on_the_results": {"notes": ["ε∞ is 19.15 and ε₀ is 24.4, and 1/ε∞ − 1/ε₀, as a mean over directions, is 0.0112. The longitudinal polar modes that screen most lie between 13 and 34 meV.", "Electrons, at a point near k = (0.41, 0.49, 0.39): the conductivity mass is 0.17, and α uses ⟨√m⟩² = 0.18. Summed over the polar modes, α is 0.11, and with a mean phonon of 26 meV the length √(ħ/2mω) is 28.8 Å. The polaron is bound by 2.8 meV, and its mass is 0.18.", "Holes, at a point near k = (0.38, 0.36, 0): the conductivity mass is 0.31, and α uses ⟨√m⟩² = 0.34. Summed over the polar modes, α is 0.15, and with a mean phonon of 26 meV the length √(ħ/2mω) is 20.8 Å. The polaron is bound by 4.0 meV, and its mass is 0.32. By direction and band, the masses run from about 0.18 to 0.63 or more, so one mass stands for them only roughly. Another valley at a point near k = (0.36, 0, 0.36), 0.07 eV further from the gap, is left out.", "With so narrow a calculated gap, ε∞ and a light band's mass can be far off, and the polarons' values with them.", "The remaining notes are on the crystal's structure and ground state.", "At its size, the gap in r²SCAN is typically 20 to 40% too narrow, by our tests, and can be under half the real one."]}, "run_times": {"this_property": ["r²SCAN DFPT Γ-point phonons, permittivity and Born charges with their ground state (12 atoms, 96 k-points, 8×8×8 k-mesh for the density and further k-points of its own for the field's response): 3.2 min on 16 vCPUs (AMD EPYC).", "r²SCAN single point with band energies, 2 runs (12 atoms, 96 k-points): 22 s (bands at 197 k-points) and 35 s (bands at 393 k-points) on 16 vCPUs (AMD EPYC).", "r²SCAN single point with band energies, 7 runs (12 atoms, 96 k-points): from 16 s (bands at 1 k-point) to 26 s (bands at 15 k-points) on 4 vCPUs (AMD EPYC), summing to 2.4 min.", "Together these used 77 vCPU-minutes."]}}